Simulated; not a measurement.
{"formula": "CsHgSbTe3", "space_group": "Cmc2_1", "property": "relaxed structure and formation energy", "method": {"name": "r²SCAN+rVV10", "program": "dft"}, "notes": ["The values with spin–orbit coupling rest on a further run, with no atom moved. All the others leave it out.", "The hull is built from a list of measured and predicted phases of these elements, in the same method. Most of those were relaxed by a learned potential and then loosely by DFT, which in a few left the potential's cell as it was.", "A label such as Te1 counts that element's sites, in the structure's order.", "Without spin–orbit coupling, a narrow gap in r²SCAN+rVV10 of a compound of Sb, Te, Hg or Tl can be too wide as well as too narrow."], "caution": "Some of these results are doubtful; see the notes after them.", "structure": {"cell": {"a": 4.517, "b": 16.417, "c": 11.837}, "sites": [["Cs", "4a", 0, 0.2514, 0], ["Hg", "4a", 0, 0.4469, 0.4952], ["Sb", "4a", 0, 0.0058, 0.7424], ["Te", "4a", 0, 0.0584, 0.5076], ["Te", "4a", 0, 0.3695, 0.2858], ["Te", "4a", 0, 0.376, 0.7115]], "relaxed_in": "r²SCAN+rVV10", "before_relaxation": {"source": "a calculated one, made by putting other elements into a structure from the Materials Project or the Crystallography Open Database and relaxing it with the learned potential PET-OMat", "space_group": "Cmc2_1", "cell": {"a": 4.607, "b": 17.073, "c": 11.99}, "sites": [["Cs", "4a", 0, 0.2488, 0], ["Hg", "4a", 0, 0.4531, 0.4929], ["Sb", "4a", 0, 0.0061, 0.7386], ["Te", "4a", 0, 0.0603, 0.5042], ["Te", "4a", 0, 0.3745, 0.2857], ["Te", "4a", 0, 0.3824, 0.7085]]}}, "values": {"formation_energy_eV_per_atom": -0.511, "energy_above_hull_meV_per_atom": 0, "cohesive_energy_eV_per_atom": 2.48, "band_gap_eV": 0.42, "gap_is_direct": false, "least_direct_gap_eV": 0.75, "density_g_per_cm3": 6.34, "volume_Å3_per_atom": 36.57, "magnetic_order": "none", "formation_energy_with_spin_orbit_eV_per_atom": -0.511, "band_gap_with_spin_orbit_eV": 0.36, "least_direct_gap_with_spin_orbit_eV": 0.63, "dimensions_of_bonding": 3, "is_polar": true, "nearest_neighbours_Å": {"Hg–Te": 2.79, "Sb–Te": 2.91, "Cs–Te": 3.85}, "neighbours": {"Cs": "8 Te at 3.85 to 3.98 Å and 2 Hg at 3.96 Å", "Hg": "4 Te (1 at 2.79, 1 at 2.81 and 2 at 2.91 Å) [HgTe₄ tetrahedron, angles 102 to 128°]", "Sb": "6 Te at 2.91 to 3.31 Å [SbTe₆ octahedron, uneven bonds, angles 84 to 95°]", "Te1": "2 Sb at 2.91 and 3.31 Å, 2 Hg at 2.91 Å and 2 Cs at 3.85 Å", "Te2": "1 Hg at 2.79 Å, 2 Sb at 3.09 Å and 3 Cs (1 at 3.90 and 2 at 3.93 Å)", "Te3": "1 Hg at 2.81 Å, 2 Sb at 3.13 Å and 3 Cs (2 at 3.97 and 1 at 3.98 Å)"}, "shortest_distances_of_other_pairs_Å": {"Hg–Sb": 3.82}, "lowest_mixture_of_other_formulas": [{"formula": "Cs2Hg3Te4", "space_group": "Ibam", "share_of_atoms": 0.5, "formation_energy_eV_per_atom": -0.629, "structure_is_by_analogy": true}, {"formula": "Cs3Sb7Te12", "space_group": "Cm", "share_of_atoms": 0.407, "formation_energy_eV_per_atom": -0.417, "structure_is_by_analogy": true}, {"formula": "Sb2Te3", "space_group": "R-3m", "share_of_atoms": 0.093, "formation_energy_eV_per_atom": -0.128, "structure_is_from": "the Materials Project"}], "energy_above_that_mixture_meV_per_atom": -15}, "notes_on_the_results": {"notes": ["DFT reaches this structure both by itself and after a learned potential has taken the relaxation's first steps. No distortion of lower symmetry was looked for, except any that an order of spins or orbitals brings, so the crystal may be unstable against one.", "With a gap as narrow as this crystal's, r²SCAN+rVV10 can put the wrong valley lowest, as it does in Ge.", "Through its 4 Te, Hg shares edges with 4 Sb, and corners with 2 Hg (Hg–Te–Hg 102°). Through its 6 Te, Sb shares edges with 4 Hg and 2 Sb, and corners with 2 Sb (Sb–Te–Sb 144°). That count leaves out Cs.", "The formation energy is relative to bcc Cs, solid Hg, rhombohedral Sb and trigonal Te.", "Another structure of this formula, one built by analogy with a form of CsBiHgTe₃, in space group Cc, lies 1 meV per atom above the crystal, which counts as a tie, and has nearly the same volume.", "No moments survive from a start with parallel spins.", "The band gap is indirect, from a point near k = (0.25, 0.04, 0) to Γ. The least direct gap lies at a point near k = (0.21, 0.07, 0). Here k is in the reciprocal axes of the conventional cell."], "on_the_method": {"known_error": "On compounds with a large volume per atom in our tests, it missed measured formation enthalpies by 0.06 eV per atom and volumes by 1.7% on average. Its competing phases and elements may have used any of our builds. Put on one zero, their energies agreed within 0.13 meV per atom in nine of ten, but about one magnetic run in fifty ended in another state."}}, "run_times": {"relaxation_and_ground_state": ["r²SCAN+rVV10 single point, 4 runs (12 atoms): from 13 s (48 k-points) to 28 s (96 k-points) on 4 vCPUs (Intel Xeon 6975P-C), summing to 89 s.", "r²SCAN+rVV10 single point (12 atoms, 96 k-points): 9 s on 16 vCPUs (AMD EPYC).", "r²SCAN+rVV10 relaxation, 4 runs (12 atoms): from 25 s (24 k-points, 7 steps) to 1.8 min (40 k-points, 10 steps) on 4 vCPUs, summing to 4.2 min.", "r²SCAN+rVV10 single point with band energies, 5 runs (12 atoms, 81 k-points): from 20 s (bands at 10 k-points) to 5.4 min (bands at 83 k-points) on 4 vCPUs, summing to 8.5 min.", "r²SCAN+rVV10+SOC single point with band energies (12 atoms, 48 k-points, bands at 14 k-points): 79 s on 4 vCPUs (Intel Xeon 6975P-C).", "Together these used 65 vCPU-minutes."]}}